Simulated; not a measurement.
{"formula": "InSe", "space_group": "Pnnm", "property": "band gap under pressure", "method": {"name": "r²SCAN+rVV10, from cells of slightly less and more volume with the shape and atoms relaxed, at 0 K", "program": "dft", "known_error": "In our tests of r²SCAN on nine mostly stiff crystals without moments, the gap's dE/d ln V was on average 1.0 eV from the measured one and its dE/dP 7 meV per GPa, though a soft crystal's error per GPa can be many times that."}, "caution": "The crystal's structure or ground state is in some doubt; see the notes after the results.", "structure": {"cell": {"a": 4.604, "b": 11.074, "c": 4.125}, "sites": [["In", "4g", 0.114, 0.1176, 0], ["Se", "4g", 0.016, 0.6497, 0]], "relaxed_in": "r²SCAN+rVV10", "starting_structure": "a calculated one from the Alexandria database"}, "values": {"gap_slope_with_pressure_meV_per_GPa": -273, "gap_slope_with_log_volume_eV": 6.61, "least_direct_gap_slope_with_log_volume_eV": 1.6, "hydrostatic_bulk_modulus_GPa": 24.2}, "measured": ["Measured on InSe (3-layer polytype, R3m): bulk modulus 35 GPa (ultrasonic measurement).", "Measured on InSe (γ, R3m): bulk modulus 24 GPa (single crystal, single-crystal XRD)."], "ground_state": {"method": "r²SCAN+rVV10", "program": "dft", "energy_above_hull_meV_per_atom": 16, "band_gap_eV": 0.88, "magnetic_order": "none"}, "notes_on_the_results": {"notes": ["With 2% less and more volume (steps of 0.02 in ln V), and the shape and atoms relaxed, the pressure changes by +0.51 and −0.45 GPa, which is a bulk modulus of 24.2 GPa. Each 1% of volume changes a by 0.99%, b by −0.06% and c by 0.07%.", "The r²SCAN+rVV10 gap changes by −133 meV when squeezed and by +132 meV when stretched, so dE/d ln V is 6.61 eV and dE/dP is −273.1 meV per GPa.", "The least direct gap changes by −31 meV when squeezed and by +33 meV when stretched, so its dE/d ln V is 1.60 eV and its dE/dP is −65.9 meV per GPa.", "The remaining notes are on the crystal's structure and ground state.", "The crystal lies 16 meV per atom above another structure of this formula, one from the Materials Project in space group R3m.", "At its size, the gap in r²SCAN+rVV10 is typically 20 to 40% too narrow, by our tests, and can be under half the real one."]}, "run_times": {"this_property": ["r²SCAN+rVV10 relaxation in a fixed cell, 6 runs (8 atoms, 192 k-points): from 7 s (2 steps) to 14 s (5 steps) on 16 vCPUs (AMD EPYC), summing to 73 s.", "r²SCAN+rVV10 single point with band energies, 3 runs (8 atoms, bands at 53 k-points): from 15 s (48 k-points) to 17 s (100 k-points) on 4 vCPUs (AMD EPYC), summing to 47 s.", "Together these used 23 vCPU-minutes."]}}